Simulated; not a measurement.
{"material": "amorphous SiO₂/largely crystalline HfO₂ with an oxide layer of 50% Ag and 50% Ge", "family": "dipole layers between amorphous silica and largely crystalline hafnia", "design": {"dopant": "Ag", "codopant": "Ge", "share": 50}, "added_cations_1e14_per_cm2": {"Ag": 3.63, "Ge": 3.63}, "method": "Learned potentials made this structure. NEP89 quenched the two films, and PET-MAD relaxed them, and then, with every mass set to 25 u, melted the middle of the stack at 5000 K, held it at 3200 K for 4.5 ps, cooled it to 1400 K in 9 ps and then to 100 K, and relaxed it. r²SCAN at 500 eV (PAW, Γ point, dipole correction) then relaxed it for up to 12 steps, towards 0.12 eV/Å. Atoms tagged 0 stayed where the potentials put them, and those tagged 2 moved as one body. The undoped stacks' and crystalline oxides' values were calculated beforehand in the DFT code, with the same PAW files. A threshold shift is the vacuum step of a blank, which is the same stack with a layer of HfO₂, less this stack's.", "check_against_measurements": "This method missed its check: for six elements, differences between mean shifts were 0.32 V off, where 0.25 was allowed and predicting no change gives 0.44. That supports a large change's direction, and not its size. The other quantities are unchecked. No measured shift was compared for Ag. No measured shift was compared for Ge.", "limits": "There is no silicon channel, gate metal or fixed charge, and the layer was put at the interface by hand. The potentials have no explicit long-range electrostatics. PET-MAD's energies favour large dipoles more than r²SCAN's do, so it probably exaggerates differences between layers. The slab's free faces can set its gap. The melt's height is fixed by an assumed volume for each oxide, which the added thickness mostly repeats.", "note": "This is one small glass. Its step scatters from glass to glass by 0.6 to 1.2 V, depending on the layer, so only the mean of many is a prediction. A state's shares are as the DFT code divides it among the atoms, and another division would give other shares.", "zero_of_the_shifts": "The blank only adds HfO₂ to HfO₂, which should shift nothing, yet its vacuum step lies 0.26 ± 0.05 V from that of the stack with no layer, for an unknown cause. So the zero of these shifts is unsure by about that much, and those from the blank were mostly more negative than the measured ones.", "threshold_shift_of_all_cells_V": {"mean": -0.768, "standard_error": 0.079, "cells": 123, "mean_from_the_stack_with_no_layer": -0.512}, "r2SCAN": {"vacuum_step_hafnia_less_silica_eV": -0.608, "slab_gap_eV": 3.149, "highest_filled_state_shares": {"O": 0.39, "Si": 0.0, "Hf": 0.01, "Ag": 0.59, "Ge": 0.01}, "lowest_empty_state_shares": {"O": 0.48, "Si": 0.03, "Hf": 0.04, "Ag": 0.39, "Ge": 0.07}, "threshold_shift_V": -0.976, "largest_force_left_eV_per_angstrom": 0.113, "dopants": {"Ag": {"effective_coordination_number": 2.98, "oxygen_bond_angstrom": 2.365, "share_of_its_oxygens_on_Si": 0.45, "share_of_its_oxygens_on_Hf": 0.36}, "Ge": {"effective_coordination_number": 4.19, "oxygen_bond_angstrom": 1.779, "share_of_its_oxygens_on_Si": 0.25, "share_of_its_oxygens_on_Hf": 0.62}}, "Si_O_Si_bridges": 45, "oxygens_on_one_Si": 6, "O_O_bonds": 0}, "structure_from_the_learned_potentials": {"cell_angstrom": [10.5, 10.5, 29.0], "elements": "O O Si O O O O Si O O O Si O O O Si O Si Si O O O O O O O Si O Si Si O O O Si O O Si O Si O Si O O O O Si O O Si O Si O O O O Si O O Si O O Si Si O O Si Si O Si Si O O O Hf O Hf O Hf Hf Hf Hf Hf O O O O O Hf O O O O O O O Hf O Hf O Hf O Hf O O Hf O Hf O Hf O O O Hf O O O O Hf O O O O O Hf O Hf Hf O O O Hf O Hf O O O O Hf O Hf O O O O O O O Ag O Ge O O O Ag O Ag Ge Ge O Ag Ge O", "tags": "011101100111100111110100110110010101000001100110000011000111101100001101111222121222221211121211222122211122121111222122121211211211111122222121111111111111111111", "positions_angstrom": [[8.967, 6.445, 8.309], [10.194, 10.02, 12.679], [1.223, 3.343, 11.966], [4.932, 6.724, 9.941], [9.405, 0.626, 8.195], [7.276, 1.184, 15.423], [9.118, 4.82, 10.354], [9.169, 3.607, 6.44], [5.308, 5.463, 5.481], [6.011, 2.1, 13.325], [8.21, 8.378, 12.696], [7.532, 7.13, 11.948], [3.662, 8.066, 11.904], [7.286, 8.563, 8.072], [1.901, 3.538, 7.722], [0.826, 0.328, 11.857], [8.504, 10.26, 10.673], [2.033, 4.337, 9.104], [9.676, 10.271, 9.526], [2.903, 9.504, 9.864], [4.008, 9.13, 7.561], [3.617, 4.688, 9.254], [6.119, 5.39, 7.914], [0.86, 5.498, 8.982], [4.781, 10.452, 11.466], [7.758, 0.375, 13.077], [3.455, 10.267, 8.557], [8.271, 3.19, 12.252], [3.435, 9.562, 11.4], [6.698, 5.622, 6.362], [3.082, 10.198, 5.399], [0.521, 0.272, 10.267], [2.336, 0.606, 7.733], [8.635, 9.864, 12.249], [7.866, 4.524, 6.015], [0.065, 4.392, 12.462], [9.377, 0.523, 6.568], [7.292, 7.122, 6.006], [1.704, 3.716, 6.119], [3.676, 7.601, 5.266], [1.979, 0.696, 6.138], [2.26, 10.263, 12.268], [5.984, 7.006, 12.321], [3.804, 6.419, 7.446], [4.608, 0.813, 9.08], [6.696, 2.835, 12.056], [6.454, 1.928, 10.722], [8.884, 2.026, 6.115], [8.414, 7.812, 8.983], [9.402, 3.874, 8.025], [4.685, 5.792, 8.637], [0.396, 0.261, 5.99], [1.542, 3.471, 10.393], [0.61, 1.873, 12.308], [2.661, 4.949, 5.556], [9.754, 5.168, 8.93], [0.123, 4.007, 5.757], [3.701, 5.574, 12.14], [6.524, 0.751, 14.079], [5.857, 4.214, 12.033], [7.75, 7.365, 10.382], [7.172, 8.71, 6.438], [9.061, 4.564, 11.919], [3.982, 2.467, 11.329], [8.358, 9.813, 6.069], [4.127, 9.036, 5.945], [3.829, 6.07, 5.863], [2.122, 2.226, 5.562], [4.578, 6.787, 11.536], [4.931, 1.345, 10.611], [5.762, 9.239, 5.772], [9.757, 8.707, 9.118], [5.888, 8.229, 18.623], [8.145, 5.1, 18.4], [4.364, 4.015, 14.463], [3.885, 9.481, 22.199], [0.384, 5.6, 23.679], [2.132, 1.644, 23.303], [4.598, 10.044, 16.161], [7.381, 4.237, 22.209], [4.991, 7.131, 19.963], [2.134, 6.896, 23.307], [9.123, 5.647, 21.728], [7.385, 8.044, 23.734], [9.121, 0.396, 21.716], [0.383, 8.042, 23.73], [0.349, 7.013, 15.026], [0.383, 4.234, 22.205], [6.901, 3.428, 17.533], [9.524, 2.351, 16.331], [7.22, 4.286, 20.079], [5.636, 8.366, 21.919], [5.974, 0.217, 17.486], [2.132, 5.646, 21.724], [2.011, 5.796, 16.988], [0.357, 3.575, 17.134], [7.38, 2.792, 23.732], [7.382, 9.483, 22.2], [9.13, 3.12, 21.916], [9.143, 8.772, 19.022], [9.132, 8.366, 21.916], [0.382, 9.482, 22.201], [7.377, 0.35, 23.674], [0.477, 2.124, 20.475], [7.818, 1.638, 17.244], [9.148, 0.478, 18.452], [9.129, 1.646, 23.302], [5.631, 3.12, 21.918], [2.385, 2.027, 19.87], [5.634, 5.648, 21.726], [3.769, 3.922, 20.107], [5.398, 10.164, 14.295], [3.166, 5.092, 18.465], [7.04, 1.687, 19.447], [3.884, 0.347, 23.672], [2.134, 3.117, 21.913], [0.383, 2.79, 23.725], [9.178, 1.725, 19.984], [5.63, 0.397, 21.714], [3.883, 8.041, 23.73], [4.463, 1.592, 19.5], [2.133, 8.367, 21.915], [7.486, 9.547, 20.124], [5.634, 6.896, 23.312], [8.511, 6.874, 19.192], [5.652, 3.296, 19.167], [5.631, 1.642, 23.303], [5.236, 5.53, 18.828], [4.173, 3.772, 17.267], [0.375, 0.349, 23.672], [5.74, 10.468, 19.467], [1.781, 3.266, 15.754], [2.168, 9.062, 18.849], [0.481, 8.059, 17.882], [0.356, 9.258, 20.063], [3.871, 1.366, 15.783], [7.38, 5.6, 23.69], [9.132, 6.897, 23.312], [3.88, 2.789, 23.732], [3.883, 4.233, 22.206], [2.13, 0.394, 21.72], [8.238, 8.768, 17.164], [3.883, 5.599, 23.681], [4.039, 9.29, 20.073], [7.225, 6.12, 16.813], [9.345, 3.348, 18.695], [1.732, 3.549, 18.623], [1.904, 5.777, 14.028], [9.929, 5.388, 17.161], [6.794, 7.808, 17.115], [3.119, 6.987, 19.333], [2.036, 0.512, 18.734], [8.33, 5.847, 12.584], [5.022, 6.025, 15.278], [5.554, 8.11, 15.933], [9.769, 1.874, 14.258], [3.525, 3.045, 15.766], [4.153, 3.868, 12.583], [3.126, 9.13, 17.114], [8.598, 6.61, 14.975], [0.576, 6.77, 16.709], [2.407, 3.621, 12.985]]}, "structure_after_r2SCAN": {"cell_angstrom": [10.5, 10.5, 29.0], "elements": "O O Si O O O O Si O O O Si O O O Si O Si Si O O O O O O O Si O Si Si O O O Si O O Si O Si O Si O O O O Si O O Si O Si O O O O Si O O Si O O Si Si O O Si Si O Si Si O O O Hf O Hf O Hf Hf Hf Hf Hf O O O O O Hf O O O O O O O Hf O Hf O Hf O Hf O O Hf O Hf O Hf O O O Hf O O O O Hf O O O O O Hf O Hf Hf O O O Hf O Hf O O O O Hf O Hf O O O O O O O Ag O Ge O O O Ag O Ag Ge Ge O Ag Ge O", "tags": "011101100111100111110100110110010101000001100110000011000111101100001101111222121222221211121211222122211122121111222122121211211211111122222121111111111111111111", "positions_angstrom": [[8.967, 6.445, 8.309], [10.347, 9.886, 12.58], [1.276, 3.328, 11.978], [4.95, 6.728, 9.932], [9.405, 0.626, 8.195], [7.482, 1.412, 15.493], [9.147, 4.851, 10.364], [9.169, 3.607, 6.44], [5.308, 5.463, 5.481], [6.171, 2.072, 13.298], [8.183, 8.457, 12.707], [7.583, 7.163, 11.973], [3.73, 8.062, 11.916], [7.286, 8.563, 8.072], [1.901, 3.538, 7.722], [0.916, 0.311, 11.807], [8.562, 10.327, 10.715], [2.033, 4.336, 9.108], [9.701, 10.29, 9.537], [2.95, 9.473, 9.862], [4.008, 9.13, 7.561], [3.617, 4.692, 9.246], [6.119, 5.39, 7.914], [0.86, 5.498, 8.982], [4.882, 10.415, 11.435], [8.108, 0.488, 13.225], [3.455, 10.267, 8.557], [8.338, 3.228, 12.224], [3.521, 9.55, 11.383], [6.698, 5.622, 6.362], [3.082, 10.198, 5.399], [0.583, 0.283, 10.217], [2.336, 0.606, 7.733], [8.752, 9.896, 12.28], [7.866, 4.524, 6.015], [0.134, 4.396, 12.467], [9.377, 0.523, 6.568], [7.292, 7.122, 6.006], [1.704, 3.716, 6.119], [3.676, 7.601, 5.266], [1.979, 0.696, 6.138], [2.37, 10.309, 12.228], [6.037, 6.966, 12.326], [3.804, 6.419, 7.446], [4.608, 0.813, 9.08], [6.78, 2.835, 12.014], [6.528, 1.907, 10.69], [8.884, 2.026, 6.115], [8.414, 7.812, 8.983], [9.402, 3.874, 8.025], [4.685, 5.792, 8.637], [0.396, 0.261, 5.99], [1.57, 3.461, 10.395], [0.653, 1.846, 12.29], [2.661, 4.949, 5.556], [9.754, 5.168, 8.93], [0.123, 4.007, 5.757], [3.755, 5.546, 12.108], [6.806, 0.85, 14.157], [5.914, 4.192, 11.965], [7.774, 7.391, 10.397], [7.172, 8.71, 6.438], [9.129, 4.6, 11.932], [4.055, 2.437, 11.314], [8.358, 9.813, 6.069], [4.127, 9.036, 5.945], [3.829, 6.07, 5.863], [2.122, 2.226, 5.562], [4.632, 6.773, 11.536], [5.004, 1.323, 10.598], [5.762, 9.239, 5.772], [9.745, 8.723, 9.129], [6.306, 8.212, 18.695], [8.54, 5.123, 18.462], [4.521, 4.027, 14.393], [4.313, 9.497, 22.272], [0.812, 5.615, 23.752], [2.56, 1.66, 23.375], [4.987, 10.061, 16.237], [7.808, 4.253, 22.282], [5.397, 7.128, 20.028], [2.561, 6.912, 23.38], [9.551, 5.663, 21.8], [7.813, 8.06, 23.806], [9.549, 0.412, 21.788], [0.811, 8.058, 23.802], [0.693, 7.038, 15.092], [0.811, 4.249, 22.277], [7.256, 3.452, 17.676], [9.858, 2.377, 16.393], [7.679, 4.306, 20.184], [6.064, 8.382, 21.991], [6.372, 0.213, 17.564], [2.56, 5.662, 21.796], [2.379, 5.802, 17.038], [0.725, 3.578, 17.207], [7.808, 2.808, 23.804], [7.81, 9.498, 22.272], [9.557, 3.136, 21.988], [9.556, 8.796, 19.063], [9.56, 8.382, 21.988], [0.81, 9.498, 22.273], [7.805, 0.366, 23.746], [0.898, 2.158, 20.548], [8.16, 1.678, 17.323], [9.542, 0.496, 18.502], [9.556, 1.662, 23.374], [6.059, 3.136, 21.99], [2.802, 2.045, 19.938], [6.062, 5.664, 21.798], [4.172, 3.933, 20.164], [5.78, 10.164, 14.37], [3.584, 5.088, 18.484], [7.461, 1.691, 19.545], [4.312, 0.363, 23.745], [2.562, 3.133, 21.985], [0.811, 2.806, 23.797], [9.605, 1.726, 20.047], [6.058, 0.413, 21.786], [4.311, 8.057, 23.802], [4.887, 1.605, 19.594], [2.561, 8.383, 21.988], [7.906, 9.556, 20.192], [6.062, 6.912, 23.384], [8.918, 6.893, 19.239], [6.093, 3.315, 19.361], [6.059, 1.658, 23.375], [5.655, 5.511, 18.924], [4.531, 3.89, 17.169], [0.803, 0.365, 23.744], [6.153, 10.475, 19.55], [2.089, 3.218, 15.796], [2.584, 9.061, 18.924], [0.875, 8.076, 17.94], [0.768, 9.271, 20.127], [4.255, 1.389, 15.842], [7.808, 5.616, 23.762], [9.56, 6.913, 23.384], [4.308, 2.805, 23.804], [4.311, 4.249, 22.279], [2.558, 0.41, 21.792], [8.628, 8.772, 17.209], [4.311, 5.615, 23.754], [4.457, 9.292, 20.145], [7.611, 6.123, 16.875], [9.744, 3.356, 18.765], [2.152, 3.546, 18.656], [2.218, 5.763, 14.108], [10.308, 5.398, 17.222], [7.183, 7.81, 17.17], [3.542, 6.993, 19.358], [2.469, 0.517, 18.825], [8.442, 5.911, 12.602], [5.307, 6.028, 15.313], [5.925, 8.107, 16.007], [10.021, 1.922, 14.322], [3.833, 3.051, 15.766], [4.228, 3.843, 12.548], [3.521, 9.138, 17.184], [8.963, 6.643, 15.013], [0.95, 6.783, 16.771], [2.487, 3.567, 12.971]]}, "run_times": ["melt and quench of 2 cells with the learned potential PET-MAD, 64 runs (162 atoms): 2,078 to 6,622 s each on 4 vCPUs (AMD EPYC, Intel Xeon).", "r²SCAN relaxation, 127 runs (162 atoms): 109 to 910 s each on 16 vCPUs (AMD EPYC, Intel Xeon).", "HSE06 single point, 3 runs (162 atoms): 580 to 706 s each on 16 vCPUs (AMD EPYC)."]}